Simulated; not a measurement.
{"formula": "B6P", "space_group": "R-3m", "property": "sound speeds, the Debye temperature, and rough estimates of the thermal conductivity", "method": {"name": "Christoffel's equation for sound, starting from the crystal as relaxed in rev-vdW-DF2", "program": "VASP 6.6.1", "run_in": "rev-vdW-DF2", "by_quantity": ["Debye temperature, longitudinal speed of sound, transverse speed of sound: rev-vdW-DF2, from the elastic constants"], "in_general": "The elastic constants, from strained cells in the ground state's own method, give the speeds and the Debye temperature. Cahill's model gives the conductivity of a glass, and Slack's formula a rough one for the crystal, with no scattering calculated and the anharmonicity guessed from Poisson's ratio. In our test on 51 measured crystals, with r²SCAN's elastic constants, Slack's was typically off by a factor of 2.6, either way. The ground state's own program gives the stresses. Our own scripts fit the elastic constants to them, and apply the published formulas."}, "structure": {"cell": {"a": 5.987, "c": 11.822}, "sites": [["B", "18h", 0.1046, 0.8954, 0.3823], ["B", "18h", 0.1555, 0.8445, 0.5284], ["P", "6c", 0, 0, 0.0952]], "relaxed_in": "rev-vdW-DF2", "starting_structure": "a calculated one from the Materials Project"}, "values": {"longitudinal_sound_speed_of_a_polycrystal_in_km/s": 13.22, "shear_sound_speed_of_a_polycrystal_in_km/s": 8.55, "Debye_mean_of_the_sound_speeds_in_km/s": 9.38, "highest_sound_speed_in_any_direction_in_km/s": 13.53, "lowest_sound_speed_in_any_direction_in_km/s": 8.33, "acoustic_impedance_of_a_polycrystal_in_MRayl": 34.4, "Debye_temperature_from_the_elastic_constants_in_K": 1355, "least_lattice_thermal_conductivity_at_300_K_by_Cahill's_model_in_W/(m_K)": 1.8, "lattice_thermal_conductivity_at_300_K_by_Slack's_formula_in_W/(m_K)": 115.8}, "notes_on_the_results": {"notes": ["Sound, from the elastic constants by VASP's rev-vdW-DF2: in a polycrystal 13.22 km/s lengthwise and 8.55 in shear, from a bulk modulus of 201 GPa, a shear modulus of 190 GPa and a density of 2.60 g/cm³. Its acoustic impedance is 34.4 MRayl.", "The three waves' speeds in km/s are 13.45, 8.78 and 8.45 along a; 12.45, 8.68 and 8.68 along c. Over all directions they range from 8.33 to 13.53.", "Debye temperature: 1355 K, from a mean speed of 9.38 km/s, which is over the single crystal's directions and weights the slowest waves most.", "Cahill's model gives 1.80 W/(m K) at 300 K for the conductivity that its lattice would have as a glass, which is roughly the least that it could have.", "Slack's formula gives 120 W/(m K) at 300 K, for 14 atoms in the primitive cell and a Grüneisen parameter of 1.08, which is only guessed from Poisson's ratio, 0.14. No scattering of phonons was calculated."]}, "run_times": {"this_calculation": ["The learned potential PET-OMat, finite-difference Hessian to precondition DFT's relaxation, 4 runs (14 atoms): 10 to 11 s each on 4 vCPUs (AMD EPYC), summing to 43 s.", "VASP, rev-vdW-DF2 relaxation in a fixed cell for the elastic constants, 4 runs (14 atoms, 175 k-points, 3 steps): 94 s to 2.0 min each on 16 vCPUs (AMD EPYC), summing to 7.2 min.", "Together these used 2.0 vCPU-hours."]}}